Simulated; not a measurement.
{"formula": "Nb5Mo4Au", "space_group": "P4/mmm", "property": "relaxed structure and formation energy", "method": {"name": "r²SCAN", "program": "dft", "known_error": "On alloys and other crystals with few anions or none in our tests, it missed measured formation enthalpies by 0.05 eV per atom and volumes by 1.5% on average. Its competing phases and elements may have used any of our builds. Put on one zero, their energies agreed within 0.13 meV per atom in nine of ten, but about one magnetic run in fifty ended in another state."}, "notes": ["A learned potential took the relaxation's first steps, and DFT finished it. No distortion of lower symmetry was looked for, except any that an order of spins or orbitals brings, so the crystal may be unstable against one.", "The values with spin–orbit coupling rest on a further run, with no atom moved. All the others leave it out.", "The hull is built from a list of measured and predicted phases of these elements, in the same method. Most of those were relaxed by a learned potential and then loosely by DFT, which in a few left the potential's cell as it was.", "In our tests the cohesive energies of 22 transition metals missed by 0.4 eV per atom on average, and a compound carries its elements' errors in proportion.", "The states at the Fermi level are averaged over about 0.1 eV.", "A label such as Nb1 counts that element's sites, in the structure's order.", "The formation energy is relative to bcc Nb, bcc Mo and fcc Au.", "Our list of phases has no other structure of this formula, so none was compared."], "structure": {"cell": {"a": 3.25, "c": 16.053}, "sites": [["Nb", "1a", 0, 0, 0], ["Nb", "2g", 0, 0, 0.1987], ["Nb", "2g", 0, 0, 0.3918], ["Mo", "2h", 0.5, 0.5, 0.0994], ["Mo", "2h", 0.5, 0.5, 0.3002], ["Au", "1d", 0.5, 0.5, 0.5]], "relaxed_in": "r²SCAN", "before_relaxation": {"source": "a calculated one from the Alexandria database", "space_group": "P4/mmm", "cell": {"a": 3.262, "c": 16.189}, "sites": [["Nb", "1a", 0, 0, 0], ["Nb", "2g", 0, 0, 0.1984], ["Nb", "2g", 0, 0, 0.3912], ["Mo", "2h", 0.5, 0.5, 0.099], ["Mo", "2h", 0.5, 0.5, 0.2992], ["Au", "1d", 0.5, 0.5, 0.5]]}}, "values": {"formation_energy_eV_per_atom": -0.097, "energy_above_hull_meV_per_atom": 50, "cohesive_energy_eV_per_atom": 5.91, "band_gap_eV": 0.0, "states_at_fermi_level_per_eV_per_atom": 0.87, "unenhanced_sommerfeld_coefficient_mJ_per_K2_per_mol_of_atoms": 2.05, "density_g_per_cm3": 10.23, "volume_Å3_per_atom": 16.96, "magnetic_order": "none", "formation_energy_with_spin_orbit_eV_per_atom": -0.105, "band_gap_with_spin_orbit_eV": 0.0, "states_at_fermi_level_with_spin_orbit_per_eV_per_atom": 0.88, "dimensions_of_bonding": 3, "is_polar": false, "nearest_neighbours_Å": {"Nb–Mo": 2.73, "Nb–Au": 2.88}, "neighbours": {"Nb1": "8 Mo at 2.80 Å and 6 Nb (2 at 3.19 and 4 at 3.25 Å)", "Nb2": "8 Mo (4 at 2.80 and 4 at 2.82 Å) and 6 Nb (1 at 3.10, 1 at 3.19 and 4 at 3.25 Å)", "Nb3": "4 Mo at 2.73 Å, 4 Au at 2.88 Å and 6 Nb (1 at 3.10, 4 at 3.25 and 1 at 3.47 Å)", "Mo1": "8 Nb at 2.80 Å and 6 Mo (1 at 3.19, 1 at 3.22 and 4 at 3.25 Å)", "Mo2": "8 Nb (4 at 2.73 and 4 at 2.82 Å), 1 Au at 3.21 Å and 5 Mo (1 at 3.22 and 4 at 3.25 Å)", "Au": "8 Nb at 2.88 Å, 2 Mo at 3.21 Å and 4 Au at 3.25 Å"}, "lowest_mixture_of_other_formulas": [{"formula": "Nb4Mo5", "space_group": "P-3m1", "share_of_atoms": 0.45, "formation_energy_eV_per_atom": -0.133, "structure_is_by_analogy": true}, {"formula": "NbMo", "space_group": "Pm-3m", "share_of_atoms": 0.3, "formation_energy_eV_per_atom": -0.13, "structure_is_from": "OQMD"}, {"formula": "Nb3Au2", "space_group": "I4/mmm", "share_of_atoms": 0.25, "formation_energy_eV_per_atom": -0.193, "structure_is_from": "the Materials Project"}], "energy_above_that_mixture_meV_per_atom": 50}, "notes_on_the_results": {"notes": ["No lower state came from starting with parallel or opposed spins."]}, "run_times": {"relaxation_and_ground_state": ["The learned potential PET-MAD, first guess at the structure, which DFT may not use (10 atoms): 14 s on 4 vCPUs (AMD EPYC).", "r²SCAN single point, 16 runs (10 atoms): from 11 s (256 k-points, light settings) to 31 s (256 k-points, spin-polarised, light settings) on 4 vCPUs (AMD EPYC), summing to 5.4 min.", "r²SCAN single point, 4 runs (20 atoms, 128 k-points, spin-polarised, light settings): 14 to 16 s each on 16 vCPUs (AMD EPYC), summing to 59 s.", "r²SCAN relaxation (10 atoms, 256 k-points, 5 steps): 5 s on 16 vCPUs (AMD EPYC).", "r²SCAN single point with band energies (10 atoms, 288 k-points, bands at 141 k-points): 9 s on 16 vCPUs (AMD EPYC).", "r²SCAN single point with density of states (10 atoms, 100 k-points, 800-point k-mesh for the density of states): 18 s on 4 vCPUs (AMD EPYC).", "r²SCAN+SOC single point with density of states (10 atoms, 100 k-points, 800-point k-mesh for the density of states): 18 s on 16 vCPUs (AMD EPYC).", "Together these used 48 vCPU-minutes."]}}